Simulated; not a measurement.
{"formula": "HfSiS", "space_group": "P4/nmm", "property": "Seebeck coefficient against doping and temperature", "of": {"carriers": "holes"}, "method": {"name": "Boltzmann equation at a constant relaxation time, on r²SCAN's bands with spin–orbit coupling", "program": "The DFT code and BoltzTraP2 26.3.1", "known_error": "In our tests on six undoped semimetals at 300 K, it had the wrong sign in four, and missed the measured coefficients by 9 to 177 μV/K. In later tests with the DFT code on ScAs and WSi₂, whose bands overlap by over 1 eV, it had the right signs, and missed their small coefficients by up to 7 μV/K. Our only test on a doped crystal whose bands overlap by over 0.1 eV in r²SCAN was Cu₃SbSe₄, which is really a semiconductor, and there it missed measured coefficients by up to 340 μV/K."}, "notes": ["BoltzTraP2 interpolated the bands from 687 k-points that symmetry leaves distinct, and misses further points near the edges by about 13 meV.", "Each mass is that of one parabolic band with as many holes and the same conductivity or Seebeck coefficient. Those are of the holes alone, and count the undoped crystal's own among them.", "The values without an axis are for grains of all orientations side by side.", "While one sign of carrier conducts, the coefficient depends on how the relaxation time changes with energy, and not on its length. The second set of values has scattering in proportion to the density of states, which in doped crystals missed measurements by more, nearly always falling short, and sometimes had the wrong sign. Among undoped semimetals it had the measured sign in CoSi, NbP, NbAs, TaAs and ScAs, but on r²SCAN's bands not in Fe₂VAl.", "Doping only moves the Fermi level in the static crystal's bands, which is crude at 10²¹ per cm³. Phonon drag and polarons are left out, and whether the crystal can be so doped or so heated isn't calculated."], "caution": "Some of these results are doubtful; see the notes after them.", "structure": {"origin_choice": 2, "cell": {"a": 3.528, "c": 8.019}, "sites": [["Hf", "2c", 0.25, 0.25, 0.2679], ["Si", "2a", 0.75, 0.25, 0], ["S", "2c", 0.25, 0.25, 0.6211]], "relaxed_in": "r²SCAN", "starting_structure": "a measured one from the Crystallography Open Database"}, "values": {"seebeck_coefficient_microvolt_per_K": null}, "ground_state": {"method": "r²SCAN", "program": "dft", "energy_above_hull_meV_per_atom": 0, "magnetic_order": "none"}, "notes_on_the_results": {"notes": ["The interpolation misses further points near the edges by about 13 meV, which is more than our check allows. So the figures are only a guide, and aren't counted as this crystal's values.", "The undoped crystal's own electrons and holes change the coefficient by 10 μV/K or more up to 10²⁰ per cm³ at 300 K, up to 10²¹ at 600 K and up to 10²¹ at 900 K, and the second set's often at heavier doping and lower temperature too. Those values hang on the overlap, and on giving electrons and holes the same relaxation time. r²SCAN can close a real gap.", "The bands have an overlap of 0.41 eV, against an overlap of 0.49 eV without spin–orbit coupling. A narrow gap or an overlap can change much with the method, and these results with it.", "Within 0.3 eV of their top, the valence bands have maxima at a point near k = (0.39, 0, 0.5) (4 valleys) and at a point near k = (0.31, 0.09, 0) (8 valleys, 0.27 eV lower). Here k is in the reciprocal axes of the conventional cell. Valleys with a barrier of under 15 meV between them count as one.", "If the real crystal has a gap, even HSE06 may leave it too narrow or closed, since the structure was relaxed without one, which can move the bonds that set it.", "The undoped values hang on the overlap, and the coefficient above all on the assumption that electrons and holes have the same relaxation time.", "The highest power factor is sought among the dopings of 10¹⁷ to 10²¹ per cm³ that give the coefficient the carriers' own sign, and leave the Fermi level within 0.5 eV of the overlap. At 900 K it is still rising at one of those limits. At 300, 600 and 900 K its coefficient is under 100 μV/K in size, so the carriers' own conduction of heat would leave a poor thermoelectric."]}, "run_times": {"this_property": ["r²SCAN+SOC single point with band energies, 4 runs (6 atoms, 576 k-points): from 12 s (bands at 50 k-points) to 28 s (bands at 263 k-points) on 16 vCPUs (AMD EPYC), summing to 86 s.", "BoltzTraP2, band interpolation and Boltzmann transport (6 atoms, 6 bands, 687 irreducible k-points): 26 s on 4 vCPUs (AMD EPYC).", "BoltzTraP2, band interpolation and search for valleys (6 atoms, 6 bands, 687 irreducible k-points): 24 s on 4 vCPUs (AMD EPYC).", "Together these used 26 vCPU-minutes."]}}